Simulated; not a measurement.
{"formula": "KLiFeBr4", "space_group": "I-4", "property": "orbital make-up of the electronic states", "method": {"name": "r²SCAN+U+rVV10 (U = 2.5 eV on Fe), with Löwdin's projections of the states", "program": "our DFT code", "known_error": "In our tests on eleven compounds of Cr to Ni, VASP's U, which acts on other orbitals than our DFT code's, gave the d states 1 to 9 points more of the valence edge, in one made the lowest empty state another band's, and moved the d states' centre up by up to 0.4 eV and the anion's p down by up to 0.6 in the five where those were compared, while another choice of orbitals often changes a share by 10 to 60% of itself."}, "notes": ["Our DFT code projects the states on free atoms' orbitals, made orthogonal by Löwdin's method, and our own script averages over energy, so counts and shares are approximate.", "A shell's centre is the mean energy of the middle 80% of its filled states, over all its element's atoms, and its marks are the means around their 10% and 90% points. Its count includes its share of the bonds, so a formally empty shell has one too.", "Energies are from the valence-band top, and states are counted down to −12 eV, or −17 for K 3p and Br 4p. A shell may have gaps between its marks, so its centre is a mean and needn't be a level. Weight in a distant band can pull a mark far out, and the centre too.", "The U lowers the filled states of the shell that it acts on and raises the empty ones, so these figures depend on its size.", "The shares of the highest filled and the lowest empty state are means over any states that are degenerate with them. Those within 0.3 eV can differ, since a flatter band nearby can outweigh that state.", "The rest of the states lies in shells that aren't named, such as most elements' outer s, or in no orbital, as between the atoms. Most metals' empty p shells aren't projected on, so their neighbours' counts and shares take in part of that weight.", "These states are calculated without spin–orbit coupling, which would split Br 4p.", "The remaining notes are on the crystal's structure and ground state.", "In our tests on five chlorides and bromides, the gap in r²SCAN with a U was up to 1.5 eV too narrow.", "r²SCAN+U+rVV10 can choose the wrong magnetic order, or give one to a crystal that really has none."], "caution": "The crystal's structure or ground state is in some doubt; see the notes after the results.", "structure": {"cell": {"a": 7.205, "c": 8.589}, "sites": [["K", "2a", 0, 0, 0], ["Li", "2b", 0, 0, 0.5], ["Fe", "2c", 0, 0.5, 0.25], ["Br", "8g", 0.1839, 0.2377, 0.3564]], "relaxed_in": "r²SCAN+U+rVV10 (U = 2.5 eV on Fe)", "starting_structure": "a calculated one from the Alexandria database"}, "values": {"filled_shells": {"K 3p": {"electrons_per_atom": 6.0, "centre_eV": -12.39, "lower_mark_eV": -12.4, "upper_mark_eV": -12.4}, "Fe 3d": {"electrons_per_atom": 6.2, "centre_eV": -3.73, "lower_mark_eV": -5.0, "upper_mark_eV": -0.3}, "Br 4p": {"electrons_per_atom": 5.7, "centre_eV": -1.74, "lower_mark_eV": -3.2, "upper_mark_eV": -0.9}}, "shares_within_0.3_eV_of_the_valence_band_top_percent": {"Fe 3d": 72, "Br 4p": 27, "the rest": 2}, "shares_within_0.3_eV_of_the_conduction_band_bottom_percent": {"Fe 3d": 92, "Br 4p": 3, "the rest": 5}, "shares_of_the_highest_filled_state_percent": {"Fe 3d": 73, "Br 4p": 26, "the rest": 1}, "shares_of_the_lowest_empty_state_percent": {"Fe 3d": 93, "Br 4p": 3, "the rest": 4}}, "ground_state": {"method": "r²SCAN+U+rVV10", "program": "our DFT code", "energy_above_hull_meV_per_atom": 97, "magnetic_order": "antiferromagnetic", "kind_of_order_is_decided_in_this_method": false}, "notes_on_the_results": {"notes": ["The highest energy at which K 3p holds most of the states is −12.31 eV, and the next band begins 7.25 eV above that.", "The remaining notes are on the crystal's structure and ground state.", "The magnetic order is undecided, since the lowest states are too close to rank with confidence.", "The gap depends on the order: in r²SCAN+U+rVV10 and on the same k-points, another state, with a net moment of 4.0 μB per formula unit, has a gap that is 0.09 eV narrower.", "The electrons with a U may settle in several states, and this is the lowest that a search found in this cell."]}, "run_times": {"this_property": ["Our DFT code, r²SCAN+U+rVV10 single point with density of states (14 atoms, 48 k-points, 486-point k-mesh for the density of states, spin-polarised): 96 s on 16 vCPUs (Intel Xeon)."]}}